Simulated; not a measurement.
{"formula": "CaGeO3", "space_group": "Pnma", "property": "relaxed structure and ground state", "method": {"name": "r²SCANh", "program": "dft", "in_general": "The crystal is relaxed with density functional theory in a plane-wave PAW code, using r²SCANh, a hybrid of r²SCAN with a tenth of exact exchange, with spin. DFT starts from a learned potential's guess (PET-MAD or PET-OMat) where that lies near the starting structure, and from the starting structure too where the guess goes far. A few collinear magnetic orders are tried wherever a moment survives, and the relaxation keeps the starting symmetry unless such an order lowers it. All this is at 0 K, for perfectly ordered crystals, without zero-point energy, spin–orbit coupling, a Hubbard U or long-range dispersion forces. Here r²SCAN relaxes each crystal first and searches its magnetic orders. r²SCANh then relaxes it again on a coarser k-mesh, and its energy is corrected to the usual mesh by the change that r²SCAN shows between the two. That leaves an error of about 2 meV per atom in an insulator, and up to 20 in a metal. Where both functionals give a crystal no moments and a gap of over 0.15 eV, and r²SCAN shows that the coarser mesh displaces its structure, that is corrected in the same way."}, "values": {"volume_Å3_per_atom": 10.25, "density_g_per_cm3": 5.21, "formation_energy_eV_per_atom": -2.482, "band_gap_eV": 3.82, "least_direct_gap_eV": 3.89, "magnetic_order": "none"}, "structure": {"cell": {"a": 5.265, "b": 7.425, "c": 5.245}, "sites": [["Ca", "4c", 0.0332, 0.25, 0.4935], ["Ge", "4a", 0, 0, 0], ["O", "4c", 0.489, 0.25, 0.5656], ["O", "8d", 0.2156, 0.5341, 0.7148]], "relaxed_in": "r²SCANh", "starting_structure": "a calculated one from the Materials Project", "before_relaxation": {"space_group": "Pnma", "cell": {"a": 5.374, "b": 7.553, "c": 5.332}, "sites": [["Ca", "4c", 0.0399, 0.25, 0.4917], ["Ge", "4a", 0, 0, 0], ["O", "4c", 0.484, 0.25, 0.5737], ["O", "8d", 0.2121, 0.5384, 0.7104]]}}, "notes_on_the_results": {"notes": ["Relaxed CaGeO₃: space group Pnma, 20 atoms in the primitive cell, 10.25 Å³ per atom, 5.21 g/cm³", "Neighbours: Ca has 10 O at 2.32 to 2.94 Å [2 more O at 3.10 Å]. Ge has 6 O at 1.89 Å [GeO₆ octahedron]. O1 has 2 Ge at 1.89 Å (159° apart) and 4 Ca (2 at 2.32 to 2.43 and 2 at 2.89 to 2.94 Å). O2 has 2 Ge at 1.89 Å (158° apart) and 3 Ca (1 at 2.34, 1 at 2.54 and 1 at 2.59 Å). The shortest Ca–Ge distance is 3.08 Å, Ca–Ca 3.67 Å and Ge–Ge 3.71 Å.", "Formation energy: −2.482 eV per atom, from fcc Ca (space group Fm-3m), Ge (space group Fd-3m) and O₂ molecules.", "Magnetism: no moments.", "r²SCAN had relaxed the crystal to 10.36 Å³ per atom.", "Band gap (r²SCANh): 3.82 eV, indirect, from the zone-boundary point k = (0.5, 0, 0.5) to Γ. The least direct gap is 3.89 eV, at Γ. On this structure r²SCAN's gap is 2.97 eV, and its least direct gap is 3.03 eV. Here k is in the reciprocal axes of the conventional cell."]}, "run_times": {"this_calculation": ["r²SCAN single point, 4 runs (20 atoms): from 4 s (24 k-points) to 21 s (200 k-points) on 4 vCPUs, summing to 62 s.", "r²SCAN relaxation (20 atoms, 54 k-points, 5 steps): 5 s on 16 vCPUs (AMD EPYC).", "r²SCANh relaxation (20 atoms, 24 k-points, 5 steps): 5 s on one H100 GPU.", "r²SCAN single point with band energies, 2 runs (20 atoms, 54 k-points): 8 s (bands at 16 k-points) and 18 s (bands at 81 k-points) on 4 vCPUs (Intel Xeon 6975P-C).", "r²SCANh single point (20 atoms, 54 k-points): 16 s on 16 vCPUs (AMD EPYC).", "Together these used 11 vCPU-minutes and 5 s of an H100."]}}